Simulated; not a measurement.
{"step": "cymene* → cyclo[C(C(CH3)2)CHCHC(CH3)CHCH]* + H*", "abbreviations": {"cymene": "p-cymene, C10H14"}, "face": "Ru(10-11)", "about": "Part of a network of reactions for the thermal atomic layer deposition of Ru on itself. The slab was cut from the crystal at rev-vdW-DF2's lattice (a = 2.711, c = 4.276 Å), and is 6.5 Å thick, with its lowest 50% of atoms held. In rev-vdW-DF2 its surface energy is 10% above that of the lowest face that was tried, (0001). In rev-vdW-DF2's tests of this slab with Cl, CO and an adatom, a finer k-mesh than the energies' moved an energy of adsorption by up to 0.02 eV (1.0%), a wider cell (where the site was the same) by 0.008 eV (0.4%), and more held layers by 0.09 eV (4.8%), where the percentages are of those energies' mean size.", "method": "Plane-wave PAW DFT in our DFT code. rev-vdW-DF2 made the structures and vibrations, from starts that learned potentials proposed, and r²SCAN+rVV10, optB88-vdW and RPBE are single points on those structures. optB88-vdW is close kin to rev-vdW-DF2, so their agreement shows little, and RPBE has no dispersion, so it binds large fragments too weakly. A star marks what is adsorbed. Each fragment is alone in its cell on a clean face, where a film that grows is crowded and rough. Energies are electronic, with no zero-point energy unless they say so. The slab is Ru96, with its lowest 48 atoms held, in a cell of 1.59 nm² by 25 Å, with a dipole correction. Its k-mesh is 2×2 shifted for structures and 2×2 shifted for energies, which are extrapolated from a Gaussian smearing of 0.2 eV. Each energy had a search for lower electronic states. rev-vdW-DF2's also tested for a magnet, and the other methods have spin only where it found one. Wavenumbers are with the slab held still, so by the reduced mass the stretch of a bond to one of its atoms is too low, by up to about half where that atom is much the lighter. Reactants and products are each at their lowest found, and apart, from runs that aren't among those timed here. Free molecules and solids were relaxed in rev-vdW-DF2 too, in cells and meshes of their own, and each method has one cutoff for them and the slab. Atoms count as bonded within 1.22 times the sum of their covalent radii plus 0.1 Å, and hollows of different stacking aren't told apart.", "search": "The learned potential PET-MAD began 18 scans and 40 guesses with the bonds half made, and refined the lowest, which it also tried at 24 other places. Another learned potential climbed from 32 copies of the lowest tops. DFT tried 2 of the lowest paths, and a lower one may exist. Moves between sites and conformers are taken to be faster than the step. One calculator jumped between all these structures, which is the likely cause of any warning on its trajectory's energy.", "known_errors": ["Against 15 barriers of small molecules on Ru, Rh, Ir and NiAl, derived from measurements (three are those of functionals that match molecular beams, one of them RPBE), the mean absolute error was 0.41 eV (46% of the mean size) in rev-vdW-DF2, 0.50 (55%) in r²SCAN+rVV10, 0.35 (39%) in optB88-vdW and 0.16 (18%) in RPBE. On average rev-vdW-DF2 put the 7 from the gas 0.56 eV (77%) too low, the 5 splittings on the surface 0.29 eV (31%) too low and the 3 recombinations 0.28 eV (22%) too high. In rev-vdW-DF2, 29 differences between them of over 0.2 eV (0.87 on average) were 58% off, and 86% had the right sign. So rev-vdW-DF2 missed our pass mark (0.2 eV and 25%, with differences under 50% off and 85% right in sign). RPBE met it. Trends between faces are barely tested. No measured case had a halogen, a precursor or a large ligand, or was on Mo or a silicide.", "A random 162 steps were searched again on PET-MAD alone, about three times as hard and from another seed. In rev-vdW-DF2 its top was over 0.1 eV lower (about 14% of a typical barrier) in 24, and that much higher in 11. Only 10 of the lower ones were converged saddles that lead to the products, and those were at most 0.5 eV lower.", "As a test of the program alone, VASP made r²SCAN+rVV10 single points on the same structures for 1099 steps of smaller fragments without spin. Its barriers differed from our DFT code's by a mean 0.004 eV (0.6% of their mean size), and by at most 0.03."], "outcome": "The top is a saddle that was converged on DFT's forces, with a negative curvature along its mode. DFT relaxations from its two sides gave the structures before and after it. Those could stop at 0.05 eV/Å, so either may be a shelf and no true minimum.", "top_above_the_reactants_eV": {"rev-vdW-DF2": 0.11, "r²SCAN+rVV10": 0.07, "optB88-vdW": 0.23, "RPBE": 0.34, "range": "0.27 eV, 144% of their mean size (0.16 eV without RPBE)"}, "top_above_the_free_molecule_eV": {"rev-vdW-DF2": -2.87, "r²SCAN+rVV10": -3.39, "optB88-vdW": -2.59, "RPBE": -0.22, "range": "3.17 eV, 140% of their mean size (0.80 eV without RPBE)", "signs": "agree"}, "reaction_energy_eV": {"rev-vdW-DF2": -0.56, "r²SCAN+rVV10": -0.63, "optB88-vdW": -0.5, "RPBE": -0.27, "range": "0.36 eV, 73% of their mean size (0.13 eV without RPBE)", "signs": "agree"}, "rates": {"about": "By transition-state theory, at kT/h over the highest in free energy of the top and the two sides, with no tunnelling, diffusion or count of equivalent paths. Where two fragments meet, a constant is per site, and is to be multiplied by both coverages. The adsorbate's atoms vibrate harmonically on a rigid slab, with imaginary modes and those under 50 cm⁻¹ raised to that, which understates the entropy of what is loosely bound.", "°C": [200, 300, 400], "forward": {"rev-vdW-DF2_zero_point_change_to_the_top_eV": -0.12, "rev-vdW-DF2_prefactor_over_the_top_at_300_°C_per_s": "3.2e+12", "log10_rate_constant_per_s": {"rev-vdW-DF2": [12.6, 12.6, 12.6], "r²SCAN+rVV10": [13.0, 12.9, 12.9], "optB88-vdW": [11.3, 11.6, 11.8], "RPBE": [10.1, 10.6, 10.9], "range": [2.9, 2.3, 2.0], "range_without_RPBE": [1.7, 1.3, 1.1]}}, "backward": {"rev-vdW-DF2_zero_point_change_to_the_top_eV": 0.01, "rev-vdW-DF2_prefactor_over_the_top_at_300_°C_per_s": "1.1e+13", "log10_rate_constant_per_s": {"rev-vdW-DF2": [5.7, 7.0, 7.9], "r²SCAN+rVV10": [5.3, 6.7, 7.7], "optB88-vdW": [5.1, 6.5, 7.5], "RPBE": [6.3, 7.5, 8.4], "range": [1.2, 1.0, 0.9], "range_without_RPBE": [0.6, 0.5, 0.4]}}, "from_the_gas": {"about": "Of an ideal gas that is trapped at every collision, and then either leaves or takes this step, on 15 sites a nm².", "collisions_per_site_and_s_at_10_Pa": [7000.0, 6300.0, 5800.0], "log10_chance_per_collision": {"rev-vdW-DF2": [0.0, 0.0, 0.0], "r²SCAN+rVV10": [0.0, 0.0, 0.0], "optB88-vdW": [0.0, 0.0, 0.0], "RPBE": [-3.0, -3.6, -4.0], "range": [3.0, 3.6, 4.0], "range_without_RPBE": [0.0, 0.0, 0.0]}}}, "in_rev-vdW-DF2": {"apart": {"cymene*": "C to 1 Ru (×6)", "cyclo[C(C(CH3)2)CHCHC(CH3)CHCH]*": "C to 1 Ru (×6)", "H*": "H to 3 Ru"}, "along_the_path": {"before": {"eV_against_the_top_on_the_structures_mesh": -0.03, "parting_C11–H12_Å": 1.24, "bonded": "C to 2 Ru (×3); C to 1 Ru (×4); H to 1 Ru"}, "top": {"eV_against_the_top_on_the_structures_mesh": 0.0, "parting_C11–H12_Å": 1.43, "bonded": "C to 2 Ru (×3); C to 1 Ru (×4); H to 1 Ru"}, "after": {"eV_against_the_top_on_the_structures_mesh": -0.5, "parting_C11–H12_Å": 2.26, "bonded": "C to 2 Ru; C to 1 Ru (×5); H to 2 Ru"}}, "at_the_top": {"bonds_to_the_slab_Å": {"C5–Ru(s)": [2.45, 2.46], "C6–Ru(s)": [2.29, 2.5], "C8–Ru(s)": [2.14], "C10–Ru(s)": [2.29], "C11–Ru(s)": [2.33], "H12–Ru(s)": [1.71], "C21–Ru(s)": [2.14], "C23–Ru(s)": [2.29, 2.5]}, "own_bonds_Å": {"C1–C5": 1.52, "C5–C6": 1.46, "C6–C8": 1.46, "C8–C10": 1.47, "C10–C11": 1.48, "C11–C13": 1.53, "C11–C17": 1.53, "C10–C21": 1.47, "C5–C23": 1.46, "C21–C23": 1.46}, "bader_charge_e": -0.53, "bader_charges_e": {"C1": 0.03, "C5": -0.11, "C6": -0.15, "C8": -0.12, "C10": -0.09, "C11": -0.05, "C13": 0.03, "C17": 0.03, "C21": -0.12, "C23": -0.15}, "work_function_eV": {"clean": 5.2, "with_it": 4.23}, "d_band_centre_of_the_bonded_atoms_when_clean_eV": -1.38, "largest_move_of_a_slab_atom_Å": 0.14, "wavenumbers_cm-1": "627i 48 77 80 157 171 199 212 218 247 252 257 308 331 370 393 419 439 482 485 534 551 630 662 713 733 770 787 844 857 862 926 933 948 993 995 1030 1050 1065 1109 1134 1147 1231 1240 1266 1275 1345 1349 1353 1365 1381 1385 1409 1422 1424 1427 1430 1440 1778 2897 2898 2900 2963 2963 2981 3004 3005 3005 3009 3014 3046 3047", "structure_Å": "C1 0.00 0.00 2.98; H2 0.08 1.09 2.85; H3 -1.06 -0.28 2.86; H4 0.30 -0.25 4.02; C5 0.90 -0.75 2.01; C6 2.27 -0.28 1.88; H7 2.50 0.69 2.34; C8 3.40 -1.21 1.88; H9 4.32 -0.81 2.32; C10 3.20 -2.66 1.98; C11 4.28 -3.56 2.45; H12 5.06 -4.21 1.44; C13 5.46 -2.90 3.16; H14 5.92 -2.09 2.56; H15 6.25 -3.64 3.35; H16 5.13 -2.47 4.13; C17 3.84 -4.84 3.16; H18 3.37 -4.59 4.13; H19 4.72 -5.48 3.35; H20 3.14 -5.44 2.57; C21 1.81 -3.13 1.88; H22 1.58 -4.10 2.32; C23 0.69 -2.18 1.88; H24 -0.22 -2.58 2.34; Ru(s) 1.28 0.72 0.07; Ru(s) -0.47 -1.38 0.07; Ru(s) 3.38 -0.97 -0.25; Ru(s) 4.23 -3.51 0.12; Ru(s) 1.57 -3.14 -0.25"}}, "notes": ["Whatever has over nine atoms other than H is in a wider cell than the rest. Each energy is taken against its own cell's clean slab.", "No barrier was sought between the gas and its adsorbed state."], "run_times": ["a search for a fragment's poses with the learned potential PET-MAD (120 atoms): 666 s on 16 vCPUs (AMD EPYC).", "a search for a step's saddles with the learned potential PET-MAD (120 atoms): 1,229 s on 16 vCPUs (AMD EPYC).", "rev-vdW-DF2 search for a saddle and its ends in our DFT code, with the learned potential PET-MAD choosing the steps (120 atoms): 1,262 s on 16 vCPUs (AMD EPYC).", "rev-vdW-DF2 relaxation of a slab in our DFT code (96 atoms): 107 s on 16 vCPUs (Intel Xeon).", "rev-vdW-DF2 single point on a slab in our DFT code, with a search for lower electronic states, 3 runs (96 to 120 atoms): 45 to 608 s each on 16 vCPUs (AMD EPYC, Intel Xeon).", "r²SCAN+rVV10 single point on a slab in our DFT code, with a search for lower electronic states, 2 runs (96 to 120 atoms): 397 to 422 s each on 16 vCPUs (AMD EPYC, Intel Xeon).", "optB88-vdW single point on a slab in our DFT code, with a search for lower electronic states, 2 runs (96 to 120 atoms): 58 to 136 s each on 16 vCPUs (AMD EPYC, Intel Xeon).", "RPBE single point on a slab in our DFT code, with a search for lower electronic states, 2 runs (96 to 120 atoms): 39 to 73 s each on 16 vCPUs (AMD EPYC).", "searches for saddles and their ends with a learned potential, and not DFT (120 atoms): 20 s on one shared H100.", "rev-vdW-DF2 force constants of an adsorbate by finite differences in our DFT code, 4 runs (120 atoms): 1,167 to 1,598 s each on 16 vCPUs (AMD EPYC)."]}